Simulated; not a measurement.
{"formula": "Fr3CuF6", "space_group": "P-1", "property": "electric field gradients and quadrupole couplings", "method": {"name": "r²SCAN", "program": "dft", "known_error": "In our tests on 74 crystals, none a known magnet or with a U, 83 quadrupole couplings lay typically 10% from the measured ones, but small ones can be far off, and in four salts with nearly degenerate d orbitals Fe's Mössbauer splittings were mostly 1.6 to 3 times too large."}, "notes": ["The gradients are for atoms at rest. Vzz is the tensor's principal value of largest size. A coupling is the size of eQVzz/h, for the isotope's tabulated quadrupole moment Q (Stone, IAEA, INDC(NDS)-0833, 2021). A site's number counts its element's sites in the structure's order.", "We haven't compared a gradient at Fr1 and Fr2 with measurement, so the known error doesn't cover it.", "The gradients are those of the magnetic state, whose order, uneven filling of the orbitals or slight distortion can give a site a gradient or an asymmetry that the structure's symmetry forbids. Where it makes a site's atoms differ, the largest is given. An NQR line leaves out the hyperfine field of that order, which would split it.", "The values leave out spin–orbit coupling.", "The remaining notes are on the crystal's structure and ground state.", "Nearly all the compounds of Fr from which the hull is built are copies of like elements' compounds, so a missing competing phase is likelier than usual.", "With spin–orbit coupling a gap in r²SCAN is usually too narrow, so it needn't be nearer the real one than the gap without.", "r²SCAN can choose the wrong magnetic order, or give one to a crystal that really has none."], "caution": "Some of these results are doubtful; see the notes after them.", "values": {"sites": {"Fr1": {"Vzz_1e21_V_per_m2": 1.99, "asymmetry": 0.71}, "Fr2": {"Vzz_1e21_V_per_m2": 0.84, "asymmetry": 0.88}, "Cu": {"Vzz_1e21_V_per_m2": 0.019, "asymmetry": 0.86, "Vzz_axis": "at 41° to its shortest bond (to F)", "isotope": "63Cu", "quadrupole_coupling_size_MHz": 0.1, "highest_NQR_line_MHz": 0.056}, "F1": {"Vzz_1e21_V_per_m2": 11.6, "asymmetry": 0.01}, "F2": {"Vzz_1e21_V_per_m2": 11.6, "asymmetry": 0.01}, "F3": {"Vzz_1e21_V_per_m2": 11.6, "asymmetry": 0.0}}}, "structure": {"cell": {"a": 6.684, "b": 6.698, "c": 6.721, "alpha": 60.65, "beta": 60.5, "gamma": 60.4}, "sites": [["Fr", "1a", 0, 0, 0], ["Fr", "2i", 0.2493, 0.2514, 0.2527], ["Cu", "1h", 0.5, 0.5, 0.5], ["F", "2i", 0.2795, 0.7058, 0.322], ["F", "2i", 0.3021, 0.6707, 0.7271], ["F", "2i", 0.3201, 0.2814, 0.6871]], "relaxed_in": "r²SCAN", "starting_structure": "a guess, made by putting other elements into another crystal's structure, with its cell estimated from like compounds, by learned potentials and a fit to DFT's volumes"}, "ground_state": {"method": "r²SCAN", "program": "dft", "energy_above_hull_meV_per_atom": 0, "magnetic_order": "antiferromagnetic"}, "notes_on_the_results": {"notes": ["By Löwdin's projections, Cu's d orbitals hold 8.78 electrons, and dxy + dx²−y² − (dxz + dyz)/2 − dz² is 0.00, with z along the axis of Vzz. These counts move charge from anions to cations, so they compare only between sites with like neighbours, and to about 0.03 electron. A positive imbalance makes Vzz more positive, but uneven p orbitals, which aren't counted, often outweigh it.", "Where the asymmetry is near 1, Vzz's sign and axis say little.", "The remaining notes are on the crystal's structure and ground state.", "Without a U, the gap in r²SCAN of a compound with moments on an open d shell can be several times too narrow."]}, "run_times": {"this_property": ["r²SCAN single point with electric field gradients (20 atoms, 108 k-points, spin-polarised): 1.9 min on 16 vCPUs (Intel Xeon).", "r²SCAN single point (20 atoms, 108 k-points, spin-polarised): 57 s on 16 vCPUs (Intel Xeon).", "Together these used 46 vCPU-minutes."]}}